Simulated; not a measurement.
{"formula": "LiCr5Se8", "space_group": "Cm", "property": "magnetic ordering temperature, exchange couplings and magnons", "method": {"name": "r²SCAN fit to collinear orders' energies, with a classical Monte Carlo", "program": "The DFT code and UppASD 6.0.2", "known_error": "On insulators in our tests, it came within a quarter of the measured ordering temperature for 8 of 17, and was mostly too high."}, "notes": ["These values belong to the calculated collinear order, which may well not be the real one, and another order would have others.", "The couplings are from the energies of collinear orders, with the relaxed crystal held. 23 runs were made, in cells of up to 28 atoms. The k-meshes have 36 to 80 points.", "The Curie–Weiss temperature is much rougher than an ordering temperature, and can have the wrong sign where couplings compete.", "A coupling's neighbours are the number of such pairs that an atom of its first site has, on average.", "With the same couplings, quantum spins S would have mean-field and Curie–Weiss temperatures (S + 1)/S times as large as these classical ones.", "For Cr, Mn, Fe and Ni, r²SCAN's couplings are about 1.2 to 2.2 times too strong (judging by Alaei et al., arXiv:2504.15764). Classical spins order too low, which partly hides that in the temperature.", "An element's sites are numbered as they come in the structure.", "The remaining notes are on the crystal's structure and ground state.", "r²SCAN can choose the wrong magnetic order, or give one to a crystal that really has none."], "caution": "Some of these results are doubtful; see the notes after them.", "values": {"curie_temperature_K": 171, "mean_field_temperature_K": 324, "curie_weiss_temperature_K": 277, "model_keeps_the_order": true, "magnon_bandwidth_meV": 95, "spin_wave_stiffness_meV_Å2": 72, "exchange_stiffness_pJ_per_m": 1.4, "mean_spins_with_what_they_induce_μB": {"Cr1": 3.0, "Cr2": 3.0, "Cr3": 3.0, "Cr4": 3.0, "Cr5": 3.0}, "chief_couplings": [{"pair": "Cr1–Cr2", "distance_Å": 3.12, "neighbours": 1, "J_meV": -8.8}, {"pair": "Cr1–Cr2", "distance_Å": 4.8, "neighbours": 2, "J_meV": 4.0}, {"pair": "Cr4–Cr5", "distance_Å": 3.2, "neighbours": 1, "J_meV": 6.2}, {"pair": "Cr4–Cr5", "distance_Å": 4.85, "neighbours": 2, "J_meV": 2.8}, {"pair": "Cr3–Cr5", "distance_Å": 3.54, "neighbours": 2, "J_meV": 16.3}, {"pair": "Cr2–Cr4", "distance_Å": 3.58, "neighbours": 2, "J_meV": 22.5}, {"pair": "Cr1–Cr3", "distance_Å": 3.62, "neighbours": 2, "J_meV": 8.8}, {"pair": "Cr1–Cr1", "distance_Å": 3.65, "neighbours": 2, "J_meV": 6.4}, {"pair": "Cr2–Cr2", "distance_Å": 3.65, "neighbours": 2, "J_meV": 7.0}, {"pair": "Cr3–Cr3", "distance_Å": 3.65, "neighbours": 2, "J_meV": 1.7}, {"pair": "Cr4–Cr4", "distance_Å": 3.65, "neighbours": 2, "J_meV": 19.4}, {"pair": "Cr5–Cr5", "distance_Å": 3.65, "neighbours": 2, "J_meV": 19.5}, {"pair": "Cr1–Cr5", "distance_Å": 3.88, "neighbours": 2, "J_meV": -0.8}, {"pair": "Cr3–Cr4", "distance_Å": 4.63, "neighbours": 2, "J_meV": 2.4}, {"pair": "Cr2–Cr3", "distance_Å": 4.68, "neighbours": 2, "J_meV": 1.7}, {"pair": "Cr2–Cr5", "distance_Å": 4.73, "neighbours": 2, "J_meV": 4.6}, {"pair": "Cr1–Cr4", "distance_Å": 4.78, "neighbours": 2, "J_meV": 1.4}]}, "structure": {"cell": {"a": 19.112, "b": 3.648, "c": 9.212, "beta": 105.38}, "sites": [["Li", "2a", 0, 0, 0], ["Cr", "2a", 0.0394, 0, 0.3369], ["Cr", "2a", 0.0847, 0, 0.6882], ["Cr", "2a", 0.3781, 0, 0.3548], ["Cr", "2a", 0.6764, 0, 0.0186], ["Cr", "2a", 0.7226, 0, 0.3786], ["Se", "2a", 0.1408, 0, 0.197], ["Se", "2a", 0.2081, 0, 0.864], ["Se", "2a", 0.2954, 0, 0.5262], ["Se", "2a", 0.465, 0, 0.1817], ["Se", "2a", 0.5508, 0, 0.843], ["Se", "2a", 0.6194, 0, 0.5142], ["Se", "2a", 0.8025, 0, 0.2032], ["Se", "2a", 0.9559, 0, 0.5034]], "relaxed_in": "r²SCAN", "starting_structure": "a calculated one from the Alexandria database"}, "ground_state": {"method": "r²SCAN", "program": "dft", "energy_above_hull_meV_per_atom": 25, "magnetic_order": "ferromagnetic", "kind_of_order_is_decided_in_this_method": false}, "notes_on_the_results": {"notes": ["They are fitted to E = −Σ J e·e over pairs of unit vectors, so a positive J favours parallel spins. There are 17 couplings, out to 4.9 Å, which take in those of longer bonds. The model lacks a coupling between spins two steps apart along a row of neighbours, at 7.3 Å, which no order in a merely doubled cell can show. The fit misses the energies by 0.14 meV per spin, where those energies span 50 meV per spin.", "All of one atom's couplings add up to: Cr1 +30.8, Cr2 +70.8, Cr3 +61.9, Cr4 +103, Cr5 +91.2 meV.", "In the model this order is stable against every small turn, so no spiral, canting or other order lies lower. But the coupling that the model lacks, two steps along a row, can turn such an order into a spiral, and usually lowers the ordering temperature. So a spiral isn't ruled out for the crystal.", "The magnons are from linear spin-wave theory without anisotropy. Their stiffness is the geometric mean of three principal values that run from 32 to 170 meV Å².", "The remaining notes are on the crystal's structure and ground state.", "The magnetic order is undecided, since the lowest states are too close to rank with confidence.", "The gap depends on the order: in r²SCAN and on the same k-points, another state, with opposed spins and no net moment, has a gap that is 0.28 eV wider.", "Without a U, the gap in r²SCAN of a compound with moments on an open d shell can be several times too narrow."]}, "run_times": {"this_property": ["r²SCAN single point, 23 runs (spin-polarised): from 12 s (14 atoms, 80 k-points) to 96 s (28 atoms, 36 k-points) on 16 vCPUs, summing to 14 min.", "UppASD, classical Heisenberg Monte Carlo temperature scan with the model's ground state and spin waves (5 spins and 27 couplings per cell, supercells of some thousands of spins): 21 s on 16 vCPUs (AMD EPYC).", "Together these used 3.9 vCPU-hours."]}}